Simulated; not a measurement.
{"formula": "AgPdSe4", "space_group": "P2/m", "property": "Bader charges", "method": {"name": "r²SCAN, with Bader's analysis of the density", "program": "our DFT code", "known_error": "In our tests on over 100 crystals, our DFT code's and VASP's mean charges of an element differed by 0.01 e in the median, and by about 0.3 e at most, in perchlorates, where our DFT code's match a calculation with all the electrons."}, "notes": ["Sites are numbered by element in the order of the structure's list, and are given only where an element's atoms differ by 0.05 e or more.", "A Bader charge is not an oxidation state: in a salt it's usually smaller, and in an alloy it also counts how the atoms share the space.", "Our own script averages the atoms' charges, and gives any maximum of the density on a bond between two like atoms of a non-metal or metalloid to those atoms.", "Electrons between the atoms, as in an electride, count as an atom's unless the density has a maximum there."], "structure": {"cell": {"a": 4.852, "b": 3.824, "c": 7.204, "beta": 92.46}, "sites": [["Ag", "1a", 0, 0, 0], ["Pd", "1f", 0, 0.5, 0.5], ["Se", "2m", 0.3092, 0, 0.3918], ["Se", "2n", 0.2233, 0.5, 0.8212]], "relaxed_in": "r²SCAN", "starting_structure": "a calculated one from the Alexandria database"}, "values": {"mean_charges_e": {"Ag": 0.39, "Pd": 0.28, "Se": -0.17}, "charges_of_unlike_sites_e": {"Se1": -0.05, "Se2": -0.28}, "mean_basin_volumes_Å3": {"Ag": 19.5, "Pd": 16.1, "Se": 24.5}}, "ground_state": {"method": "r²SCAN", "program": "our DFT code", "energy_above_hull_meV_per_atom": 52, "magnetic_order": "none"}, "run_times": {"this_property": ["Our DFT code, r²SCAN single point with Bader charges (6 atoms, 630 k-points): 29 s on 4 vCPUs (AMD EPYC)."]}}